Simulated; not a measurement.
{"formula": "Sc12IrIn3", "space_group": "P4/mmm", "property": "electric field gradients and quadrupole couplings", "method": {"name": "r²SCAN", "program": "dft", "known_error": "These runs use the DFT code's usual PAW data, as the ground state did."}, "notes": ["The gradients are for atoms at rest. Vzz is the tensor's principal value of largest size. A coupling is the size of eQVzz/h, for the isotope's tabulated quadrupole moment Q (Stone, IAEA, INDC(NDS)-0833, 2021). A site's number counts its element's sites in the structure's order.", "Spin–orbit coupling is left out, which can move the gradients at and beside Ir and In. In our tests it moved some heavy elements' by next to nothing, and Bi's in Bi₂Se₃ by over half.", "The gradients are those of the magnetic state, whose order, uneven filling of the orbitals or slight distortion can give a site a gradient or an asymmetry that the structure's symmetry forbids. Where it makes a site's atoms differ, the largest is given. An NQR line leaves out the hyperfine field of that order, which would split it.", "The remaining notes are on the crystal's structure and ground state.", "r²SCAN can give a metal moments that are too large, or that the real one lacks, and can choose the wrong order."], "caution": "Some of these results are doubtful; see the notes after them.", "values": {"sites": {"Sc1": {"Vzz_1e21_V_per_m2": 3.15, "asymmetry": 0.0, "isotope": "45Sc", "quadrupole_coupling_size_MHz": 16.7, "highest_NQR_line_MHz": 3.59}, "Sc2": {"Vzz_1e21_V_per_m2": -1.48, "asymmetry": 0.0, "isotope": "45Sc", "quadrupole_coupling_size_MHz": 7.85, "highest_NQR_line_MHz": 1.68}, "Sc3": {"Vzz_1e21_V_per_m2": -1.35, "asymmetry": 0.0, "isotope": "45Sc", "quadrupole_coupling_size_MHz": 7.16, "highest_NQR_line_MHz": 1.54}, "Sc4": {"Vzz_1e21_V_per_m2": 1.96, "asymmetry": 1.0, "isotope": "45Sc", "quadrupole_coupling_size_MHz": 10.4, "highest_NQR_line_MHz": 1.99}, "Sc5": {"Vzz_1e21_V_per_m2": -1.55, "asymmetry": 0.16, "isotope": "45Sc", "quadrupole_coupling_size_MHz": 8.23, "highest_NQR_line_MHz": 1.76}, "Ir": {"Vzz_1e21_V_per_m2": 24.9, "asymmetry": 0.0, "Vzz_axis": "along c", "isotope": "191Ir", "quadrupole_coupling_size_MHz": 492, "highest_NQR_line_MHz": 246}, "In1": {"Vzz_1e21_V_per_m2": 0.35, "asymmetry": 0.0, "isotope": "115In", "quadrupole_coupling_size_MHz": 6.56, "highest_NQR_line_MHz": 1.09}, "In2": {"Vzz_1e21_V_per_m2": 2.26, "asymmetry": 0.0, "isotope": "115In", "quadrupole_coupling_size_MHz": 42.2, "highest_NQR_line_MHz": 7.03}}}, "structure": {"cell": {"a": 4.533, "c": 17.357}, "sites": [["Sc", "1a", 0, 0, 0], ["Sc", "1b", 0, 0, 0.5], ["Sc", "2g", 0, 0, 0.2401], ["Sc", "4i", 0, 0.5, 0.1056], ["Sc", "4i", 0, 0.5, 0.3695], ["Ir", "1c", 0.5, 0.5, 0], ["In", "1d", 0.5, 0.5, 0.5], ["In", "2h", 0.5, 0.5, 0.2409]], "relaxed_in": "r²SCAN", "starting_structure": "a calculated one from the Alexandria database"}, "ground_state": {"method": "r²SCAN", "program": "dft", "energy_above_hull_meV_per_atom": 77, "magnetic_order": "ferrimagnetic", "kind_of_order_is_decided_in_this_method": false}, "notes_on_the_results": {"notes": ["By Löwdin's projections in the DFT code, Ir's d orbitals hold 8.07 electrons, and dxy + dx²−y² − (dxz + dyz)/2 − dz² is −0.08, with z along the axis of Vzz. These counts move charge from anions to cations, so they compare only between sites with like neighbours, and to about 0.03 electron. A positive imbalance makes Vzz more positive, but uneven p orbitals, which aren't counted, often outweigh it.", "The gradient at Ir is less sure than the known error says.", "At Sc1, Sc2, Sc3, Sc4, Sc5, In1 and In2, a coarser mesh of k-points may change the gradient by up to a quarter, or by 0.04 × 10²¹ V/m² where it is small.", "Where the asymmetry is near 1, Vzz's sign and axis say little.", "The remaining notes are on the crystal's structure and ground state.", "The magnetic order is undecided, since the lowest states are too close to rank with confidence."]}, "run_times": {"this_property": ["r²SCAN single point with electric field gradients (16 atoms, 588 k-points, spin-polarised): 1.9 min on 16 vCPUs (Intel Xeon).", "r²SCAN single point with electric field gradients on a coarser k-mesh as a check (16 atoms, 256 k-points, spin-polarised): 2.4 min on 4 vCPUs (Intel Xeon).", "r²SCAN single point (16 atoms, 256 k-points, spin-polarised): 76 s on 16 vCPUs (Intel Xeon).", "Together these used 60 vCPU-minutes."]}}